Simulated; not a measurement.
{"formula": "MnPd8Sn2", "space_group": "Immm", "property": "Bader charges", "method": {"name": "r²SCAN, with Bader's analysis of the density", "program": "our DFT code", "known_error": "In our tests on over 100 crystals, our DFT code's and VASP's mean charges of an element differed by 0.01 e in the median, and by about 0.3 e at most, in perchlorates, where our DFT code's match a calculation with all the electrons."}, "notes": ["A Bader charge is not an oxidation state: in a salt it's usually smaller, and in an alloy it also counts how the atoms share the space.", "Our own script averages the atoms' charges, and gives any maximum of the density on a bond between two like atoms of a non-metal or metalloid to those atoms.", "Electrons between the atoms, as in an electride, count as an atom's unless the density has a maximum there.", "The values leave out spin–orbit coupling.", "The remaining notes are on the crystal's structure and ground state.", "r²SCAN can give a metal moments that are too large, or that the real one lacks, and can choose the wrong order."], "values": {"mean_charges_e": {"Mn": 0.95, "Pd": -0.33, "Sn": 0.84}, "mean_basin_volumes_Å3": {"Mn": 11.3, "Pd": 17.2, "Sn": 15.6}}, "structure": {"cell": {"a": 4.116, "b": 7.259, "c": 12.062}, "sites": [["Mn", "2a", 0, 0, 0], ["Pd", "4h", 0, 0.2148, 0.5], ["Pd", "4j", 0.5, 0, 0.1501], ["Pd", "8l", 0, 0.2648, 0.1603], ["Sn", "4i", 0, 0, 0.319]], "relaxed_in": "r²SCAN", "starting_structure": "a calculated one from the Alexandria database"}, "ground_state": {"method": "r²SCAN", "program": "our DFT code", "energy_above_hull_meV_per_atom": 46, "magnetic_order": "antiferromagnetic"}, "run_times": {"this_property": ["Our DFT code, r²SCAN single point with Bader charges (22 atoms, 240 k-points, spin-polarised): 96 s on 16 vCPUs (Intel Xeon)."]}}